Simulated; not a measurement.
{"formula": "Na3Tl3VI8", "space_group": "R-3m", "property": "orbital make-up of the electronic states", "method": {"name": "r²SCAN+U+rVV10 (U = 1 eV on V), with Löwdin's projections of the states", "program": "our DFT code", "known_error": "In our tests on eleven compounds of Cr to Ni, VASP's U, which acts on other orbitals than our DFT code's, gave the d states 1 to 9 points more of the valence edge, in one made the lowest empty state another band's, and moved the d states' centre up by up to 0.4 eV and the anion's p down by up to 0.6 in the five where those were compared, while another choice of orbitals often changes a share by 10 to 60% of itself."}, "notes": ["Our DFT code projects the states on free atoms' orbitals, made orthogonal by Löwdin's method, and our own script averages over energy, so counts and shares are approximate.", "A shell's centre is the mean energy of the middle 80% of its filled states, over all its element's atoms, and its marks are the means around their 10% and 90% points. Its count includes its share of the bonds, so a formally empty shell has one too.", "Energies are from the valence-band top, and states are counted down to −17 eV. A shell may have gaps between its marks, so its centre is a mean and needn't be a level. Weight in a distant band can pull a mark far out, and the centre too.", "The U lowers the filled states of the shell that it acts on and raises the empty ones, so these figures depend on its size.", "The shares of the highest filled and the lowest empty state are means over any states that are degenerate with them. Those within 0.3 eV can differ, since a flatter band nearby can outweigh that state.", "The rest of the states lies in shells that aren't named, such as most elements' outer s, or in no orbital, as between the atoms. Most metals' empty p shells aren't projected on, so their neighbours' counts and shares take in part of that weight.", "These states are calculated without spin–orbit coupling, which would split I 5p and Tl 6p.", "The remaining notes are on the crystal's structure and ground state.", "In our tests on five chlorides and bromides, the gap in r²SCAN with a U was up to 1.5 eV too narrow.", "With spin–orbit coupling a gap in r²SCAN+U+rVV10 is usually too narrow, so it needn't be nearer the real one than the gap without.", "r²SCAN+U+rVV10 can choose the wrong magnetic order, or give one to a crystal that really has none."], "caution": "The crystal's structure or ground state is in some doubt; see the notes after the results.", "structure": {"cell": {"a": 9.076, "c": 24.224}, "sites": [["Na", "9d", 0.5, 0, 0.5], ["Tl", "9e", 0.5, 0, 0], ["V", "3b", 0, 0, 0.5], ["I", "6c", 0, 0, 0.2405], ["I", "18h", 0.1534, 0.8466, 0.5683]], "relaxed_in": "r²SCAN+U+rVV10 (U = 1 eV on V)", "starting_structure": "a calculated one from the Alexandria database"}, "values": {"filled_shells": {"Tl 6s": {"electrons_per_atom": 2.0, "centre_eV": -4.27, "lower_mark_eV": -5.2, "upper_mark_eV": -0.7}, "Tl 6p": {"electrons_per_atom": 0.9, "centre_eV": null, "lower_mark_eV": null, "upper_mark_eV": -1.4}, "V 3d": {"electrons_per_atom": 3.7, "centre_eV": -0.71, "lower_mark_eV": -2.3, "upper_mark_eV": -0.1}, "I 5p": {"electrons_per_atom": 5.5, "centre_eV": -1.88, "lower_mark_eV": -3.2, "upper_mark_eV": -0.9}}, "shares_within_0.3_eV_of_the_valence_band_top_percent": {"V 3d": 64, "I 5p": 28, "Tl 6s": 5, "Tl 6p": 1, "the rest": 1}, "shares_within_0.3_eV_of_the_conduction_band_bottom_percent": {"V 3d": 64, "Tl 6p": 17, "I 5p": 12, "the rest": 7}, "shares_of_the_highest_filled_state_percent": {"V 3d": 61, "I 5p": 32, "Tl 6s": 6, "the rest": 1}, "shares_of_the_lowest_empty_state_percent": {"V 3d": 69, "Tl 6p": 15, "I 5p": 9, "the rest": 8}}, "ground_state": {"method": "r²SCAN+U+rVV10", "program": "our DFT code", "energy_above_hull_meV_per_atom": 42, "magnetic_order": "antiferromagnetic", "kind_of_order_is_decided_in_this_method": false}, "notes_on_the_results": {"notes": ["Part of Tl 6p lies far down, among the s bands, which pull its lower mark down to −12.1 eV, and can pull its centre too, which comes out at −3.88 eV, so neither is given as a value.", "The remaining notes are on the crystal's structure and ground state.", "The magnetic order is undecided, since the lowest states are too close to rank with confidence. The spins lie 9.1 Å or more apart and hardly couple, so they would be paramagnetic at all but the lowest temperatures.", "The gap depends on the order: in r²SCAN+U+rVV10 and on the same k-points, another state, with a net moment of 3.0 μB per formula unit, has a gap that is 0.10 eV narrower.", "The ground state's band edges weren't searched for again with spin–orbit coupling, so its gap with that may be too wide."]}, "run_times": {"this_property": ["Our DFT code, r²SCAN+U+rVV10 single point with density of states (30 atoms, 3×3×3 k-mesh, 180-point k-mesh for the density of states, spin-polarised): 7.2 min on 16 vCPUs (Intel Xeon)."]}}